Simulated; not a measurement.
{"formula": "Mg2InMoO6", "space_group": "P1", "property": "spontaneous polarisation and its reversal", "method": {"name": "r²SCAN+U (U = 2.7 eV on Mo), by the Berry phase along a path from a relaxed non-polar structure, at 0 K", "program": "The DFT code, with our own scripts for that structure, the path, the branch and the barrier", "known_error": "In our tests on 22 ferroelectric phases, the polarisation at 0 K was typically 28% from the one measured at finite temperature and usually too high, by half or more in all five with barriers under 5 meV per atom. At worst it was 6.6 times the measured one in SrBi₂Ta₂O₉ and 3.5 times in Sn₂P₂S₆, or 1.9 and 2.3 times other published values, which we took up only after seeing those misses. No measurement tests the barrier or the field."}, "notes": ["The polarisation by this route is the change from the reference, a non-polar structure halfway to the reversed crystal, on the one branch that the Berry phase follows over 10 points of a path from there to the crystal, which are interpolated and not relaxed. It is the charge that this route carries, and one that moves other atoms, or turns whole molecules, can give another size or the opposite sign.", "The components add as vectors along the cell's oblique axes, and so aren't projections.", "The shifts of the crystal's sites run from the reference to the crystal, and are measured from the mean of the O atoms.", "References were sought only in the crystal's primitive cell. An antipolar order that needs a larger cell wasn't tried, and could lie far lower, even below the crystal.", "The remaining notes are on the crystal's structure and ground state.", "The gap in r²SCAN+U may be too narrow, but a U on Mo or W can also open a gap in a crystal that is really a metal.", "r²SCAN+U can choose the wrong magnetic order, or give one to a crystal that really has none.", "A U can give moments to a compound with one d electron that really has none, as it does the metal SrVO₃, and VO₂, whose ions really pair."], "caution": "Some of these results are doubtful; see the notes after them.", "structure": {"cell": {"a": 5.193, "b": 5.217, "c": 5.573, "alpha": 62.16, "beta": 62.44, "gamma": 61.05}, "sites": [["Mg", "1a", 0, 0, 0], ["Mg", "1a", 0.4959, 0.5137, 0.4991], ["In", "1a", 0.7908, 0.7902, 0.6421], ["Mo", "1a", 0.2921, 0.3075, 0.1163], ["O", "1a", 0.1065, 0.3854, 0.8291], ["O", "1a", 0.1885, 0.9239, 0.3112], ["O", "1a", 0.3777, 0.7005, 0.8191], ["O", "1a", 0.5509, 0.2212, 0.3038], ["O", "1a", 0.6816, 0.1151, 0.8225], ["O", "1a", 0.905, 0.5872, 0.3026]], "relaxed_in": "r²SCAN+U (U = 2.7 eV on Mo)", "starting_structure": "a calculated one from the Alexandria database"}, "values": {"spontaneous_polarisation_μC_per_cm2": null, "switching_barrier_upper_bound_meV_per_atom": 92.8, "polar_well_depth_upper_bound_meV_per_atom": null, "ideal_switching_field_upper_bound_MV_per_cm": null, "polarisation_by_this_route_μC_per_cm2": 85.1, "its_components_along_the_axes_μC_per_cm2": {"a": -18.4, "b": -31.7, "c": 99.9}, "quanta_between_branches_μC_per_cm2": {"a": 74.8, "b": 75.1, "c": 80.3}, "shifts_along_the_polarisation_Å": {"Mg1": 1.5, "Mg2": 0.23, "In": 0.37, "Mo": 0.25, "O1": 0.09, "O2": -0.12, "O3": 0.09, "O4": -0.05, "O5": 0.12, "O6": -0.13}, "reference_band_gap_eV": 1.07, "reference_energy_above_the_crystal_meV_per_atom": null, "reference_structure": {"space_group": "P-1", "cell": {"a": 5.3, "b": 5.324, "c": 5.544, "alpha": 62.43, "beta": 61.98, "gamma": 60.36}, "sites": [["Mg", "2i", 0.2929, 0.2905, 0.1145], ["In", "1a", 0, 0, 0], ["Mo", "1h", 0.5, 0.5, 0.5], ["O", "2i", 0.1205, 0.4025, 0.7667], ["O", "2i", 0.2897, 0.8768, 0.2351], ["O", "2i", 0.4121, 0.7044, 0.7548]]}}, "ground_state": {"method": "r²SCAN+U", "program": "dft", "energy_above_hull_meV_per_atom": 52, "magnetic_order": "ferromagnetic"}, "notes_on_the_results": {"notes": ["The polarisation is given as this route's and not as the crystal's, since the crystal nearly has a centre of symmetry but for the order of its elements. The route takes ions to other sites, and the crystal's own distortion may give far less.", "Relaxed with its symmetry held, the reference came out 52.4 meV per atom above the crystal. It is given with its own axes, origin and order of sites.", "The path has a hump, 49% of the way from the crystal to the reference. It may be far smaller or absent on a better path, and another route could be easier. Without the hump, the barrier would be the reference's own height.", "The ideal field, which is too unsure to be given as a value, came out as at most 60.9 MV/cm, from the path's steepest slope of the energy against the polarisation, with the whole crystal turning over at once. Real crystals switch at far lower fields, by moving the walls between domains, if they don't break down first.", "The path has a gap at every point that was calculated.", "With a U this crystal's electrons have several states, which weren't searched again in the reference. That could therefore lie lower, so its energy, the well's depth and the field aren't given as values. Where a reference slides back into the crystal, it is relaxed again from a symmetric filling of the orbitals, which can leave it tens of meV per atom too high."]}, "run_times": {"this_property": ["r²SCAN+U relaxation, 2 runs (10 atoms, spin-polarised): 22 s (7×7×7 k-mesh, 2 steps) and 40 s (100 k-points, 13 steps) on 16 vCPUs (AMD EPYC).", "r²SCAN+U single point with band energies, 3 runs (10 atoms, 7×7×7 k-mesh, spin-polarised): from 21 s (bands at 67 k-points) to 27 s (bands at 30 k-points) on 16 vCPUs (AMD EPYC), summing to 73 s.", "r²SCAN+U single point with Berry-phase polarisation, 12 runs (10 atoms, 7×7×7 k-mesh, spin-polarised): 17 to 33 s each on 16 vCPUs (AMD EPYC), summing to 5.1 min.", "Together these used 2.0 vCPU-hours."]}}